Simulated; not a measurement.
{"formula": "Rb2NbF7", "space_group": "C2/c", "property": "Bader charges", "method": {"name": "r²SCAN, with Bader's analysis of the density", "program": "our DFT code", "known_error": "In our tests on over 100 crystals, our DFT code's and VASP's mean charges of an element differed by 0.01 e in the median, and by about 0.3 e at most, in perchlorates, where our DFT code's match a calculation with all the electrons."}, "notes": ["A Bader charge is not an oxidation state: in a salt it's usually smaller, and in an alloy it also counts how the atoms share the space.", "Our own script averages the atoms' charges, and gives any maximum of the density on a bond between two like atoms of a non-metal or metalloid to those atoms.", "The remaining notes are on the crystal's structure and ground state.", "The gap of a halide in r²SCAN is typically 25 to 35% too narrow, by our tests."], "caution": "The crystal's structure or ground state is in some doubt; see the notes after the results.", "values": {"mean_charges_e": {"Rb": 0.93, "Nb": 3.15, "F": -0.72}, "mean_basin_volumes_Å3": {"Rb": 26.6, "Nb": 8.4, "F": 15.3}}, "structure": {"cell": {"a": 14.146, "b": 6.892, "c": 9.23, "beta": 130.41}, "sites": [["Rb", "8f", 0.1756, 0.0403, 0.2545], ["Nb", "4e", 0, 0.5737, 0.25], ["F", "4e", 0, 0.8673, 0.25], ["F", "8f", 0.077, 0.3612, 0.0106], ["F", "8f", 0.106, 0.3456, 0.3897], ["F", "8f", 0.153, 0.3621, 0.7987]], "relaxed_in": "r²SCAN", "starting_structure": "a calculated one from the Alexandria database"}, "ground_state": {"method": "r²SCAN", "program": "our DFT code", "energy_above_hull_meV_per_atom": 25, "magnetic_order": "none"}, "notes_on_the_results": {"notes": ["The remaining notes are on the crystal's structure and ground state.", "The crystal's relaxation moved far from the starting structure.", "The crystal lies 25 meV per atom above another structure of this formula, one built by analogy with a form of K₂NbF₇, in space group P2_1/c."]}, "run_times": {"this_property": ["Our DFT code, r²SCAN single point with Bader charges (20 atoms, 135 k-points): 16 s on 16 vCPUs (Intel Xeon)."]}}